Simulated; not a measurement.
{"formula": "C22H18CuLu2N2O18", "space_group": "P-1", "property": "surface energy and band edges", "of": {"face": "(0 1 -2)", "termination": "2 H, with H (out of HO) at 0.35 Å, half a plane of C at 0.62 Å, O (out of HO) at 0.86 Å, O at 1.04 Å and C3H at 1.36 Å beneath it as cut"}, "method": {"name": "r²SCAN+rVV10 on a slab, with HSE06 for the band edges that are marked so", "program": "dft", "known_error": "Magnets with a gap are untested, and on ten faces of other crystals ionisation energies were on average 0.8 eV too low in r²SCAN and 0.4 eV off in HSE06, and up to 1.7 and 1.1 too low."}, "notes": ["The slab was started in the crystal's magnetic order, and no other was tried at the face.", "The band edges are the crystal's own, and leave out the face's states in the gap.", "Layers, chains or molecules can stay where the learned potential left them, with forces under the limit, so the outer atoms' moves are unsure.", "The moments are sizes, for each element's outermost atoms, however deep those lie. Each is within a sphere whose radius is about 0.4 of its atom's shortest bond, so a change in that bond at the face changes the value by that alone.", "The cut isn't flat, but goes round some atoms.", "The slab's atoms weren't shaken in DFT, so any distortion that orders the orbitals at the face may have been missed. In our tests with a U on six faces whose ions have a choice of orbitals, shaking lowered two surface energies, by 12 and 23%.", "The slab is bare and stoichiometric. A learned potential (PET-OMat) chose its cut and starting positions, from which r²SCAN+rVV10 relaxed it, with its middle held. A reconstruction may have been missed.", "The remaining notes are on the crystal's structure and ground state.", "r²SCAN binds monovalent Cu in oxides too weakly against divalent Cu and the metal, by about 0.1 eV for each Cu atom in our test against measurement. So it makes Cu₂O unstable against CuO and Cu, though the real one is stable.", "Without a U, the gap in r²SCAN+rVV10 of a compound with moments on an open d shell can be several times too narrow.", "r²SCAN+rVV10 can choose the wrong magnetic order, or give one to a crystal that really has none."], "caution": "The crystal's structure or ground state is in some doubt; see the notes after the results.", "structure": {"cell": {"a": 6.441, "b": 7.844, "c": 12.94, "alpha": 102.75, "beta": 91.58, "gamma": 101.37}, "sites": [["N", "2i", 0.2158, 0.8909, 0.0504], ["H", "2i", 0.0033, 0.9457, 0.3653], ["H", "2i", 0.0799, 0.6302, 0.9804], ["H", "2i", 0.1083, 0.2247, 0.2963], ["H", "2i", 0.1444, 0.8242, 0.2715], ["H", "2i", 0.1585, 0.2982, 0.4211], ["H", "2i", 0.2175, 0.8918, 0.5152], ["H", "2i", 0.3802, 0.9946, 0.4275], ["H", "2i", 0.3271, 0.2722, 0.8338], ["H", "2i", 0.3647, 0.5113, 0.0613], ["Lu", "2i", 0.4283, 0.5751, 0.6475], ["Cu", "1a", 0, 0, 0], ["C", "2i", 0.0869, 0.8349, 0.3505], ["C", "2i", 0.0734, 0.3322, 0.6487], ["C", "2i", 0.2124, 0.7166, 0.0319], ["C", "2i", 0.2707, 0.873, 0.4351], ["C", "2i", 0.2702, 0.9173, 0.7745], ["C", "2i", 0.3518, 0.1997, 0.1193], ["C", "2i", 0.3733, 0.6535, 0.0746], ["C", "2i", 0.3743, 0.0107, 0.1123], ["C", "2i", 0.3884, 0.7226, 0.4151], ["C", "2i", 0.4559, 0.0422, 0.8437], ["C", "2i", 0.4574, 0.2252, 0.8653], ["O", "2i", 0.0893, 0.9222, 0.8045], ["O", "2i", 0.1367, 0.3626, 0.5603], ["O", "2i", 0.153, 0.4391, 0.7342], ["O", "2i", 0.2038, 0.2206, 0.0598], ["O", "2i", 0.2215, 0.2863, 0.3525], ["O", "2i", 0.3087, 0.8243, 0.6864], ["O", "2i", 0.4491, 0.671, 0.3244], ["O", "2i", 0.4235, 0.6424, 0.4875], ["O", "2i", 0.4779, 0.3269, 0.1787]], "relaxed_in": "r²SCAN+rVV10", "starting_structure": "a measured one from the Crystallography Open Database", "slab": {"atoms": 189, "thickness_A": 16.4, "surface_cell": {"a": 6.44, "b": 17.92, "gamma": 99.6}}}, "values": {"surface_energy_J_per_m2": 0.27, "ionisation_energy_eV": 5.61, "electron_affinity_eV": 3.69, "ionisation_energy_hse06_eV": 6.85, "electron_affinity_hse06_eV": 2.74, "gap_at_face_eV": 1.72, "empty_surface_states_below_conduction_bottom_eV": 0.2, "tensile_surface_stress_averaged_over_directions_N_per_m": 0.1, "outer_atoms_move_out_from_slab_middle_A": {"H": {"least": -0.15, "greatest": 0.05}}, "moment_within_spheres_of_topmost_atoms_μB": {"Cu": 0.67}, "their_moment_within_spheres_in_the_crystal_μB": {"Cu": 0.67}}, "ground_state": {"method": "r²SCAN+rVV10", "program": "dft", "energy_above_hull_meV_per_atom": 154, "magnetic_order": "ferromagnetic", "kind_of_order_is_decided_in_this_method": false}, "notes_on_the_results": {"notes": ["The cut breaks 1.8 Lu–O (2.25 Å) bonds per nm², besides 1.8 H···O (1.78 Å) hydrogen bonds, for the two new faces together.", "The remaining notes are on the crystal's structure and ground state.", "The magnetic order is undecided, since the lowest states are too close to rank with confidence.", "The gap depends on the order: in r²SCAN+rVV10 and on the same k-points, another state, with opposed spins and no net moment, has a gap that is 0.06 eV wider."]}, "run_times": {"this_property": ["The learned potential PET-OMat, first guess at the structure, which DFT may not use (63 atoms): 42 s on 4 vCPUs (AMD EPYC).", "The learned potential PET-OMat, screening and relaxations of candidate slabs, 5 runs: from 8 s (at most 96 atoms) to 22 min (at most 200 atoms, 14 faces) on 16 vCPUs, summing to 35 min.", "r²SCAN+rVV10 relaxation in a fixed cell, 6 runs (spin-polarised, cell with vacuum): from 62 s (63 atoms, 9 k-points, 12 steps) to 6.0 min (189 atoms, 6 k-points, 9 steps) on 16 vCPUs, summing to 21 min.", "r²SCAN+rVV10 single point, 12 runs (spin-polarised): from 19 s (63 atoms, 4 k-points, cell with vacuum) to 4.4 min (189 atoms, 8 k-points, cell with vacuum) on 16 vCPUs, summing to 18 min.", "r²SCAN+rVV10 single point with band energies, 4 runs (spin-polarised): from 35 s (63 atoms, 18 k-points, bands at 1 k-point) to 7.6 min (189 atoms, 8 k-points, bands at 17 k-points, cell with vacuum) on 16 vCPUs (Intel Xeon), summing to 16 min.", "HSE06 single point with band energies (63 atoms, 18 k-points, bands at 6 k-points, spin-polarised): 84 s on 32 vCPUs (AMD EPYC).", "HSE06 single point, 3 runs (spin-polarised, cell with vacuum): from 1.9 min (63 atoms, 4 k-points) to 4.0 min (126 atoms, 2 k-points) on 16 vCPUs (Intel Xeon), summing to 9.3 min.", "Together these used 27 vCPU-hours.", "These runs were for 3 cuts of its faces together."]}}